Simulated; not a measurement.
{"formula": "Mn3SiO4F2", "space_group": "Pnma", "property": "Bader charges", "method": {"name": "r²SCAN+U (U = 1.7 eV on Mn), with Bader's analysis of the density", "program": "our DFT code", "known_error": "In our tests on over 100 crystals, our DFT code's and VASP's mean charges of an element differed by 0.01 e in the median, and by about 0.3 e at most, in perchlorates, where our DFT code's match a calculation with all the electrons."}, "notes": ["A Bader charge is not an oxidation state: in a salt it's usually smaller, and in an alloy it also counts how the atoms share the space.", "Our own script averages the atoms' charges, and gives any maximum of the density on a bond between two like atoms of a non-metal or metalloid to those atoms.", "The remaining notes are on the crystal's structure and ground state.", "In our tests on oxides of divalent Mn or Ni, the gap in r²SCAN with a U was mostly too narrow, by up to 1.8 eV.", "r²SCAN+U can choose the wrong magnetic order, or give one to a crystal that really has none."], "values": {"mean_charges_e": {"Mn": 1.59, "Si": 3.3, "O": -1.6, "F": -0.84}, "mean_basin_volumes_Å3": {"Mn": 10.3, "Si": 2.9, "O": 14.7, "F": 14.2}}, "structure": {"cell": {"a": 10.789, "b": 9.195, "c": 4.87}, "sites": [["Mn", "4c", 0.088, 0.25, 0.0062], ["Mn", "8d", 0.1375, 0.5695, 0.486], ["Si", "4c", 0.2787, 0.25, 0.4218], ["O", "4c", 0.2767, 0.25, 0.754], ["O", "4c", 0.4178, 0.25, 0.2849], ["O", "8d", 0.2091, 0.1096, 0.2794], ["F", "8d", 0.0323, 0.0831, 0.7326]], "relaxed_in": "r²SCAN+U (U = 1.7 eV on Mn)", "starting_structure": "a calculated one from the Materials Project"}, "ground_state": {"method": "r²SCAN+U", "program": "our DFT code", "energy_above_hull_meV_per_atom": 0, "magnetic_order": "antiferromagnetic"}, "run_times": {"this_property": ["Our DFT code, r²SCAN+U single point with Bader charges (40 atoms, 84 k-points, spin-polarised): 98 s on 16 vCPUs (AMD EPYC)."]}}